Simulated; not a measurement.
{"series": "H, at the dangling bond that H191 leaves in a stack of amorphous HfO₂ on monolayer MoS₂, and in stacks of the same bonding, by the sheet's metal", "what_changes": "the sheet's metal", "about": "These values are gathered from the members' own records, and the series may have further members that aren't given here. A pair of members is compared in the methods that have both. The methods disagree on it if two put it in opposite orders, each by more than any stated margin, and it's otherwise too close to tell if one is within that margin. Signs are counted likewise. A percentage is null where the mean size is within the margin. Agreement between methods doesn't show that they're right.", "quantities": [{"quantity": "the binding energy against the free atoms or radicals, in eV, with the Fermi level at mid-gap in the material that each member names", "methods_and_checks": [{"for": ["Mo: a dangling bond on O, backed by three Hf, with monolayer MoS₂"], "about": "Plane-wave PAW DFT, with waves that fade out about a cutoff of 510 eV and end at 561, the one k-point (¼, ¼, ¼) and 0.01 eV of Gaussian smearing. The meta-GGA r²SCAN and the screened hybrid HSE06 each relaxed all the atoms, at a fixed lattice. In this stack r²SCAN has rVV10 and HSE06 has D3(BJ), and the others have no dispersion. In the model that corrects for periodic images, the sheet has its bulk crystal's permittivities over one layer's spacing, and a further 0.6 Å of vacuum, with smoothed edges, parts it from the insulator on each side. That width was fitted to the far atoms' potentials in 58 charged states of such stacks with glasses, and in five with h-BN. The learned potential PET-MAD proposed the forms. Each defect is in its lowest held charge, and a group such as OH is whole unless a note says otherwise. A layer's band edges are calculated apart, in the same functional on a k-mesh, and lined up by the potential at its inner atoms. They are the bulk material's, and lack a thin layer's confinement, though a monolayer's are those of the lone sheet. A crystal's have r²SCAN's shift from spin–orbit coupling, which nothing else has, and a glass's lie in the tails of its bands. Against 10 measured activation energies of H₂'s reaction with dangling bonds and of the H's loss, with zero-point terms, HSE06 was 0.35 eV off on average (16% of their size). That missed our marks, but beat predicting no change between like cases. The others' mean misses were: HISS 0.36 eV (17%), r²SCAN 0.39 eV (18%). At the Si and Ge of a channel, its barriers counted from H₂ in the gas were on average 0.33 eV too low (21%), and its energies to free an H atom 0.48 eV too high (18%). Some of the measured barriers count from H₂ dissolved in the oxide, which could move that first error by 0.1 eV (6%) either way. Those are all in Si, SiGe, SiC or SiO₂, and no other material's, passivant's or step's energy was checked. r²SCAN's anharmonic X–H stretches were on average 2.6% from 12 measured ones, some of them on free surfaces. That failed our check, as it did no better between like cases than predicting no change. Against 10 measured levels of dangling bonds at Si and SiC under SiO₂, HSE06 was 0.58 eV off on average (28% of the gap). That failed our check, as it did no better between like cases than predicting no change. On Si its +1/0 levels were on average 0.31 eV too low (28%), and its 0/−1 levels 0.13 eV too high (12%). On SiC those of a C adatom over a second-layer C, which may not be the measured centre, were 2.01 eV too high (62%). Against 46 measured levels of main-group defects in bulk crystals, placed in the middle of such stacks' channels, HSE06 gave a value for 43, and was 0.13 eV off on average (7% of the gap). That missed our marks, but beat predicting no change between like cases. Against 24 measured levels of transition metals placed likewise, HSE06 was 0.18 eV off on average (13% of the gap). That passed our check. Against 9 measured levels in insulators, which are less surely assigned, HSE06 gave a value for 7, and was 0.54 eV off on average (8% of the insulator's calculated gap), mostly too low. That missed our marks, but beat predicting no change between like cases. Against 36 measured valence offsets at insulators, HSE06 was 0.73 eV off on average (36% of their size), mostly too low. That missed our marks, but beat predicting no change between like cases. HSE06's isotropic hyperfine couplings were a median of 22% from 9 measured ones. That missed our marks, but beat predicting no change between like cases."}, {"for": ["W: a dangling bond on O, backed by three Hf, with monolayer WS₂"], "about": "Plane-wave PAW DFT, with waves that fade out about a cutoff of 510 eV and end at 561, the one k-point (¼, ¼, ¼) and 0.01 eV of Gaussian smearing. The meta-GGA r²SCAN and the screened hybrid HSE06 each relaxed all the atoms, at a fixed lattice. In this stack r²SCAN has rVV10 and HSE06 has D3(BJ), and the others have no dispersion. In the model that corrects for periodic images, the sheet has its bulk crystal's permittivities over one layer's spacing, and a further 0.6 Å of vacuum, with smoothed edges, parts it from the insulator on each side. That width was fitted to the far atoms' potentials in 58 charged states of such stacks with glasses, and in five with h-BN. The learned potential PET-MAD proposed the forms. Each defect is in its lowest held charge, and a group such as OH is whole unless a note says otherwise. A layer's band edges are calculated apart, in the same functional on a k-mesh, and lined up by the potential at its inner atoms. They are the bulk material's, and lack a thin layer's confinement, though a monolayer's are those of the lone sheet. A crystal's have r²SCAN's shift from spin–orbit coupling, which nothing else has, and a glass's lie in the tails of its bands. Against 10 measured activation energies of H₂'s reaction with dangling bonds and of the H's loss, with zero-point terms, HSE06 was 0.35 eV off on average (16% of their size). That missed our marks, but beat predicting no change between like cases. The others' mean misses were: HISS 0.36 eV (17%), r²SCAN 0.39 eV (18%). At the Si and Ge of a channel, its barriers counted from H₂ in the gas were on average 0.33 eV too low (21%), and its energies to free an H atom 0.48 eV too high (18%). Some of the measured barriers count from H₂ dissolved in the oxide, which could move that first error by 0.1 eV (6%) either way. Those are all in Si, SiGe, SiC or SiO₂, and no other material's, passivant's or step's energy was checked. r²SCAN's anharmonic X–H stretches were on average 2.6% from 12 measured ones, some of them on free surfaces. That failed our check, as it did no better between like cases than predicting no change. Against 10 measured levels of dangling bonds at Si and SiC under SiO₂, HSE06 was 0.58 eV off on average (28% of the gap). That failed our check, as it did no better between like cases than predicting no change. On Si its +1/0 levels were on average 0.31 eV too low (28%), and its 0/−1 levels 0.13 eV too high (12%). On SiC those of a C adatom over a second-layer C, which may not be the measured centre, were 2.01 eV too high (62%). Against 46 measured levels of main-group defects in bulk crystals, placed in the middle of such stacks' channels, HSE06 gave a value for 43, and was 0.13 eV off on average (7% of the gap). That missed our marks, but beat predicting no change between like cases. Against 24 measured levels of transition metals placed likewise, HSE06 was 0.18 eV off on average (13% of the gap). That passed our check. Against 9 measured levels in insulators, which are less surely assigned, HSE06 gave a value for 7, and was 0.54 eV off on average (8% of the insulator's calculated gap), mostly too low. That missed our marks, but beat predicting no change between like cases. Against 36 measured valence offsets at insulators, HSE06 was 0.73 eV off on average (36% of their size), mostly too low. That missed our marks, but beat predicting no change between like cases. HSE06's isotropic hyperfine couplings were a median of 22% from 9 measured ones. That missed our marks, but beat predicting no change between like cases."}], "members": [{"member": "Mo: a dangling bond on O, backed by three Hf, with monolayer MoS₂", "note": "At mid-gap HSE06 has the charge −1 when bare, and 0 with the passivant. ", "HSE06": 3.99, "HISS": 4.06, "r²SCAN": 3.73}, {"member": "W: a dangling bond on O, backed by three Hf, with monolayer WS₂", "note": "At mid-gap HSE06 has the charge −1 when bare, and 0 with the passivant.", "HSE06": 3.58, "HISS": 3.59, "r²SCAN": 3.37}], "agreement": {"margin": 0.05, "all methods": {"on_each_member's_sign": {"agree": 2, "disagree": 0}, "on_each_pair's_order": {"agree": 1, "disagree": 0}}, "HISS against HSE06": {"on_each_member's_sign": {"agree": 2, "disagree": 0}, "on_each_pair's_order": {"agree": 1, "disagree": 0}, "mean_difference": 0.04, "mean_absolute_difference_as_percent_of_the_mean_size": 1.1, "mean_absolute_difference_in_changes_between_members_as_percent_of_their_mean_size": 14.6}, "r²SCAN against HSE06": {"on_each_member's_sign": {"agree": 2, "disagree": 0}, "on_each_pair's_order": {"agree": 1, "disagree": 0}, "mean_difference": -0.235, "mean_absolute_difference_as_percent_of_the_mean_size": 6.2, "mean_absolute_difference_in_changes_between_members_as_percent_of_their_mean_size": 12.2}}}, {"quantity": "the energy that passivation takes up, in eV, with atoms exchanged with their elements and the Fermi level at mid-gap in the material that each member names", "methods_and_checks": [{"for": ["Mo: a dangling bond on O, backed by three Hf, with monolayer MoS₂"], "about": "Plane-wave PAW DFT, with waves that fade out about a cutoff of 510 eV and end at 561, the one k-point (¼, ¼, ¼) and 0.01 eV of Gaussian smearing. The meta-GGA r²SCAN and the screened hybrid HSE06 each relaxed all the atoms, at a fixed lattice. In this stack r²SCAN has rVV10 and HSE06 has D3(BJ), and the others have no dispersion. In the model that corrects for periodic images, the sheet has its bulk crystal's permittivities over one layer's spacing, and a further 0.6 Å of vacuum, with smoothed edges, parts it from the insulator on each side. That width was fitted to the far atoms' potentials in 58 charged states of such stacks with glasses, and in five with h-BN. The learned potential PET-MAD proposed the forms. Each defect is in its lowest held charge, and a group such as OH is whole unless a note says otherwise. A layer's band edges are calculated apart, in the same functional on a k-mesh, and lined up by the potential at its inner atoms. They are the bulk material's, and lack a thin layer's confinement, though a monolayer's are those of the lone sheet. A crystal's have r²SCAN's shift from spin–orbit coupling, which nothing else has, and a glass's lie in the tails of its bands. Against 10 measured activation energies of H₂'s reaction with dangling bonds and of the H's loss, with zero-point terms, HSE06 was 0.35 eV off on average (16% of their size). That missed our marks, but beat predicting no change between like cases. The others' mean misses were: HISS 0.36 eV (17%), r²SCAN 0.39 eV (18%). At the Si and Ge of a channel, its barriers counted from H₂ in the gas were on average 0.33 eV too low (21%), and its energies to free an H atom 0.48 eV too high (18%). Some of the measured barriers count from H₂ dissolved in the oxide, which could move that first error by 0.1 eV (6%) either way. Those are all in Si, SiGe, SiC or SiO₂, and no other material's, passivant's or step's energy was checked. r²SCAN's anharmonic X–H stretches were on average 2.6% from 12 measured ones, some of them on free surfaces. That failed our check, as it did no better between like cases than predicting no change. Against 10 measured levels of dangling bonds at Si and SiC under SiO₂, HSE06 was 0.58 eV off on average (28% of the gap). That failed our check, as it did no better between like cases than predicting no change. On Si its +1/0 levels were on average 0.31 eV too low (28%), and its 0/−1 levels 0.13 eV too high (12%). On SiC those of a C adatom over a second-layer C, which may not be the measured centre, were 2.01 eV too high (62%). Against 46 measured levels of main-group defects in bulk crystals, placed in the middle of such stacks' channels, HSE06 gave a value for 43, and was 0.13 eV off on average (7% of the gap). That missed our marks, but beat predicting no change between like cases. Against 24 measured levels of transition metals placed likewise, HSE06 was 0.18 eV off on average (13% of the gap). That passed our check. Against 9 measured levels in insulators, which are less surely assigned, HSE06 gave a value for 7, and was 0.54 eV off on average (8% of the insulator's calculated gap), mostly too low. That missed our marks, but beat predicting no change between like cases. Against 36 measured valence offsets at insulators, HSE06 was 0.73 eV off on average (36% of their size), mostly too low. That missed our marks, but beat predicting no change between like cases. HSE06's isotropic hyperfine couplings were a median of 22% from 9 measured ones. That missed our marks, but beat predicting no change between like cases."}, {"for": ["W: a dangling bond on O, backed by three Hf, with monolayer WS₂"], "about": "Plane-wave PAW DFT, with waves that fade out about a cutoff of 510 eV and end at 561, the one k-point (¼, ¼, ¼) and 0.01 eV of Gaussian smearing. The meta-GGA r²SCAN and the screened hybrid HSE06 each relaxed all the atoms, at a fixed lattice. In this stack r²SCAN has rVV10 and HSE06 has D3(BJ), and the others have no dispersion. In the model that corrects for periodic images, the sheet has its bulk crystal's permittivities over one layer's spacing, and a further 0.6 Å of vacuum, with smoothed edges, parts it from the insulator on each side. That width was fitted to the far atoms' potentials in 58 charged states of such stacks with glasses, and in five with h-BN. The learned potential PET-MAD proposed the forms. Each defect is in its lowest held charge, and a group such as OH is whole unless a note says otherwise. A layer's band edges are calculated apart, in the same functional on a k-mesh, and lined up by the potential at its inner atoms. They are the bulk material's, and lack a thin layer's confinement, though a monolayer's are those of the lone sheet. A crystal's have r²SCAN's shift from spin–orbit coupling, which nothing else has, and a glass's lie in the tails of its bands. Against 10 measured activation energies of H₂'s reaction with dangling bonds and of the H's loss, with zero-point terms, HSE06 was 0.35 eV off on average (16% of their size). That missed our marks, but beat predicting no change between like cases. The others' mean misses were: HISS 0.36 eV (17%), r²SCAN 0.39 eV (18%). At the Si and Ge of a channel, its barriers counted from H₂ in the gas were on average 0.33 eV too low (21%), and its energies to free an H atom 0.48 eV too high (18%). Some of the measured barriers count from H₂ dissolved in the oxide, which could move that first error by 0.1 eV (6%) either way. Those are all in Si, SiGe, SiC or SiO₂, and no other material's, passivant's or step's energy was checked. r²SCAN's anharmonic X–H stretches were on average 2.6% from 12 measured ones, some of them on free surfaces. That failed our check, as it did no better between like cases than predicting no change. Against 10 measured levels of dangling bonds at Si and SiC under SiO₂, HSE06 was 0.58 eV off on average (28% of the gap). That failed our check, as it did no better between like cases than predicting no change. On Si its +1/0 levels were on average 0.31 eV too low (28%), and its 0/−1 levels 0.13 eV too high (12%). On SiC those of a C adatom over a second-layer C, which may not be the measured centre, were 2.01 eV too high (62%). Against 46 measured levels of main-group defects in bulk crystals, placed in the middle of such stacks' channels, HSE06 gave a value for 43, and was 0.13 eV off on average (7% of the gap). That missed our marks, but beat predicting no change between like cases. Against 24 measured levels of transition metals placed likewise, HSE06 was 0.18 eV off on average (13% of the gap). That passed our check. Against 9 measured levels in insulators, which are less surely assigned, HSE06 gave a value for 7, and was 0.54 eV off on average (8% of the insulator's calculated gap), mostly too low. That missed our marks, but beat predicting no change between like cases. Against 36 measured valence offsets at insulators, HSE06 was 0.73 eV off on average (36% of their size), mostly too low. That missed our marks, but beat predicting no change between like cases. HSE06's isotropic hyperfine couplings were a median of 22% from 9 measured ones. That missed our marks, but beat predicting no change between like cases."}], "members": [{"member": "Mo: a dangling bond on O, backed by three Hf, with monolayer MoS₂", "note": "At mid-gap HSE06 has the charge −1 when bare, and 0 with the passivant. ", "HSE06": -1.73, "HISS": -1.8, "r²SCAN": -1.39}, {"member": "W: a dangling bond on O, backed by three Hf, with monolayer WS₂", "note": "At mid-gap HSE06 has the charge −1 when bare, and 0 with the passivant.", "HSE06": -1.31, "HISS": -1.33, "r²SCAN": -1.03}], "agreement": {"margin": 0.05, "all methods": {"on_each_member's_sign": {"agree": 2, "disagree": 0}, "on_each_pair's_order": {"agree": 1, "disagree": 0}}, "HISS against HSE06": {"on_each_member's_sign": {"agree": 2, "disagree": 0}, "on_each_pair's_order": {"agree": 1, "disagree": 0}, "mean_difference": -0.045, "mean_absolute_difference_as_percent_of_the_mean_size": 3.0, "mean_absolute_difference_in_changes_between_members_as_percent_of_their_mean_size": 11.9}, "r²SCAN against HSE06": {"on_each_member's_sign": {"agree": 2, "disagree": 0}, "on_each_pair's_order": {"agree": 1, "disagree": 0}, "mean_difference": 0.31, "mean_absolute_difference_as_percent_of_the_mean_size": 20.4, "mean_absolute_difference_in_changes_between_members_as_percent_of_their_mean_size": 14.3}}}]}